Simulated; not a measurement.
{"formula": "VSI", "space_group": "P2_1/m", "property": "orbital make-up of the electronic states", "method": {"name": "r²SCAN+rVV10, with Löwdin's projections of the states", "program": "our DFT code", "known_error": "In our tests on 61 crystals, our DFT code and VASP agreed within 0.05 eV on a centre and 1 point on a share nine times in ten, but another choice of orbitals often changes a share by 10 to 60% of itself, and typically moves a centre by 0.1 eV, or by 0.3 for an early metal's d and 0.7 for a metal's p."}, "notes": ["Our DFT code projects the states on free atoms' orbitals, made orthogonal by Löwdin's method, and our own script averages over energy, so counts and shares are approximate.", "A shell's centre is the mean energy of the middle 80% of its filled states, over all its element's atoms, and its marks are the means around their 10% and 90% points. Its count includes its share of the bonds, so a formally empty shell has one too.", "Energies are from the Fermi level, and states are counted down to −17 eV. A shell may have gaps between its marks, so its centre is a mean and needn't be a level. Weight in a distant band can pull a mark far out, and the centre too.", "Densities of states are of both spins, and are converged to about 5%, except beside narrow peaks and in dips. Those at the Fermi level are averaged over about 0.1 eV, so beside a steep edge they take in its tail.", "The rest of the states lies in shells that aren't named, such as most elements' outer s, or in no orbital, as between the atoms. Most metals' empty p shells aren't projected on, so their neighbours' counts and shares take in part of that weight.", "These states are calculated without spin–orbit coupling, which would split I 5p.", "The remaining notes are on the crystal's structure and ground state.", "Without a U, r²SCAN+rVV10 can turn an insulating oxide or halide with moments into a metal.", "r²SCAN+rVV10 can give a metal moments that are too large, or that the real one lacks, and can choose the wrong order.", "r²SCAN's large moments on V made several metals' volumes over 5% too large in our tests."], "values": {"filled_shells": {"V 3d": {"electrons_per_atom": 3.7, "centre_eV": -1.91, "lower_mark_eV": -5.3, "upper_mark_eV": -0.3}, "S 3p": {"electrons_per_atom": 4.6, "centre_eV": -3.8, "lower_mark_eV": -5.6, "upper_mark_eV": -1.7}, "I 5p": {"electrons_per_atom": 5.3, "centre_eV": -2.31, "lower_mark_eV": -4.1, "upper_mark_eV": -1.0}}, "states_at_the_fermi_level_per_eV_per_atom": 0.27, "mean_states_per_eV_per_atom_in_ranges_from_the_fermi_level": {"−1.5 to 0 eV": 0.78, "−0.3 to 0 eV": 0.65, "0 to 0.3 eV": 0.22, "0 to 1.5 eV": 0.32}, "shares_at_the_fermi_level_percent": {"V 3d": 58, "I 5p": 25, "S 3p": 16, "the rest": 2}, "states_at_the_fermi_level_per_eV_per_atom_of_its_element": {"V 3d": 0.46, "S 3p": 0.13, "I 5p": 0.2}}, "structure": {"cell": {"a": 3.784, "b": 4.704, "c": 8.602, "beta": 92.73}, "sites": [["V", "2e", 0.2057, 0.25, 0.1016], ["S", "2e", 0.6983, 0.25, 0.9259], ["I", "2e", 0.7377, 0.25, 0.3382]], "relaxed_in": "r²SCAN+rVV10", "starting_structure": "a calculated one from the Alexandria database"}, "ground_state": {"method": "r²SCAN+rVV10", "program": "our DFT code", "energy_above_hull_meV_per_atom": 43, "magnetic_order": "ferromagnetic"}, "notes_on_the_results": {"notes": ["Within 1.5 eV of the Fermi level the density of states, per eV and atom and averaged over about 0.1 eV, is highest (1.34) at −1.45 eV. Within 1.5 eV of the Fermi level it is lowest (0.18) at +0.50 eV."]}, "run_times": {"this_property": ["Our DFT code, r²SCAN+rVV10 single point with density of states (6 atoms, 288 k-points, 1,904-point k-mesh for the density of states, spin-polarised): 44 s on 16 vCPUs (Intel Xeon)."]}}